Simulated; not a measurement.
{"formula": "BaPt2Se3", "space_group": "P4_12_12", "property": "relaxed structure and formation energy", "method": {"name": "r²SCAN+rVV10", "program": "our DFT code"}, "notes": ["A learned potential took the relaxation's first steps, and DFT finished it. No distortion of lower symmetry was looked for, except any that an order of spins or orbitals brings, so the crystal may be unstable against one.", "The values with spin–orbit coupling rest on a further run, with no atom moved. All the others leave it out. In our tests on six compounds, our DFT code and VASP differed by 0.01 eV per atom on average in the coupling's effect on the formation energy.", "The hull is built from a list of measured and predicted phases of these elements, in the same method. Most of those were relaxed by a learned potential and then loosely by DFT, which in a few left the potential's cell as it was.", "In our tests the cohesive energies of 22 transition metals missed by 0.4 eV per atom on average, and a compound carries its elements' errors in proportion.", "A label such as Se1 counts that element's sites, in the structure's order.", "The formation energy is relative to bcc Ba, fcc Pt and trigonal Se.", "The gap in r²SCAN+rVV10 is typically 20 to 30% too narrow, by our tests."], "values": {"formation_energy_eV_per_atom": -1.015, "energy_above_hull_meV_per_atom": 38, "cohesive_energy_eV_per_atom": 4.78, "band_gap_eV": 1.1, "gap_is_direct": false, "least_direct_gap_eV": 1.25, "density_g_per_cm3": 7.91, "volume_Å3_per_atom": 26.73, "magnetic_order": "none", "formation_energy_with_spin_orbit_eV_per_atom": -0.991, "band_gap_with_spin_orbit_eV": 1.08, "least_direct_gap_with_spin_orbit_eV": 1.23, "dimensions_of_bonding": 3, "is_polar": false, "nearest_neighbours_Å": {"Pt–Se": 2.39, "Ba–Se": 3.39}, "neighbours": {"Ba": "6 Se (2 at 3.39, 2 at 3.51 and 2 at 3.65 Å) and 2 Pt at 3.44 Å [1 more Se at 4.07 Å]", "Pt": "4 Se (2 at 2.39 and 2 at 2.47 Å) [PtSe₄ square, angles 85 to 95°]", "Se1": "4 Pt at 2.39 Å", "Se2": "2 Pt at 2.47 Å (91° apart) and 3 Ba (1 at 3.39, 1 at 3.51 and 1 at 3.65 Å)"}, "shortest_distances_of_other_pairs_Å": {"Pt–Pt": 3.52}, "lowest_mixture_of_other_formulas": [{"formula": "Pt5Se4", "space_group": "P2_1/c", "share_of_atoms": 0.5, "formation_energy_eV_per_atom": -0.362, "structure_is_from": "the Materials Project"}, {"formula": "BaSe", "space_group": "Fm-3m", "share_of_atoms": 0.333, "formation_energy_eV_per_atom": -2.395, "structure_is_from": "the Materials Project"}, {"formula": "PtSe2", "space_group": "P-3m1", "share_of_atoms": 0.167, "formation_energy_eV_per_atom": -0.443, "structure_is_from": "the Materials Project"}], "energy_above_that_mixture_meV_per_atom": 38}, "structure": {"cell": {"a": 7.038, "c": 12.952}, "sites": [["Ba", "4a", 0.1522, 0.1522, 0], ["Pt", "8b", 0.0068, 0.249, 0.3752], ["Se", "4a", 0.7432, 0.7432, 0], ["Se", "8b", 0.1418, 0.2565, 0.7449]], "relaxed_in": "r²SCAN+rVV10", "before_relaxation": {"source": "a guess, made by putting other elements into another crystal's structure, and relaxing or resizing it with learned potentials", "space_group": "P4_12_12", "cell": {"a": 7.096, "c": 12.963}, "sites": [["Ba", "4a", 0.1551, 0.1551, 0], ["Pt", "8b", 0.014, 0.2484, 0.3759], ["Se", "4a", 0.7349, 0.7349, 0], ["Se", "8b", 0.1479, 0.2628, 0.7463]]}}, "notes_on_the_results": {"notes": ["Through its 6 Se, Ba shares edges with 4 Ba, and corners with 4 Ba (Ba–Se–Ba 159°) and 12 Pt. Through its 4 Se, Pt shares edges with 2 Pt, and corners with 6 Ba and 4 Pt (Pt–Se–Pt 115 to 119°).", "Another structure of this formula, one built by analogy with a form of BaPt₂S₃, in space group P4_12_12 too but with its atoms arranged differently, lies 32 meV per atom below the crystal. That structure has a formation energy of −1.047 eV per atom and 25.2 Å³ per atom, and is listed with 72 atoms in its primitive cell. On its own mesh of k-points, that structure's gap is 1.4 eV in r²SCAN+rVV10.", "The relaxed crystal is itself among the listed phases, one built by analogy with a form of BaPt₂S₃.", "No moments survive from a start with parallel spins.", "The band gap is indirect, from Γ to a point near k = (0.4, 0, 0). The least direct gap lies at a point near k = (0.3, 0, 0). Here k is in the reciprocal axes of the conventional cell."], "on_the_method": {"known_error": "On compounds with a large volume per atom in our tests, it missed measured formation enthalpies by 0.06 eV per atom and volumes by 1.7% on average. Its competing phases and elements may have used any of our builds. Put on one zero, their energies agreed within 0.13 meV per atom in nine of ten, but about one magnetic run in fifty ended in another state."}}, "run_times": {"relaxation_and_ground_state": ["The learned potential PET-MAD, first guess at the structure, which DFT may not use (24 atoms): 21 s on 4 vCPUs (AMD EPYC).", "Our DFT code, r²SCAN+rVV10 single point, 2 runs (24 atoms): 7 s (8 k-points) and 22 s (16 k-points, spin-polarised) on 4 vCPUs (AMD EPYC).", "Our DFT code, r²SCAN+rVV10 single point (24 atoms, 64 k-points): 24 s on 16 vCPUs (Intel Xeon).", "Our DFT code, r²SCAN+rVV10 relaxation (24 atoms, 16 k-points, 6 steps): 17 s on 16 vCPUs (Intel Xeon).", "Our DFT code, r²SCAN+rVV10 single point with band energies, 2 runs (24 atoms, 16 k-points): 27 s (bands at 24 k-points) and 41 s (bands at 31 k-points) on 16 vCPUs (Intel Xeon).", "Our DFT code, r²SCAN+rVV10+SOC single point with band energies (24 atoms, 8 k-points, bands at 13 k-points): 96 s on 16 vCPUs (Intel Xeon).", "Together these used 58 vCPU-minutes."]}}